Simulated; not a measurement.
{"formula": "Sr3ScRu2O9", "space_group": "P-3m1", "property": "altermagnetism and spin splitting", "method": {"name": "r²SCAN", "program": "dft", "known_error": "Its classing of a given order agreed with a second analysis for all 137 antiferromagnets in our tests, so it is as sure as the calculated order and structure."}, "notes": ["These values belong to the calculated collinear order, which may well not be the real one, and another order would have others.", "The remaining notes are on the crystal's structure and ground state.", "Without a U, r²SCAN can turn an insulating oxide or halide with moments into a metal.", "r²SCAN can give a metal moments that are too large, or that the real one lacks, and can choose the wrong order."], "caution": "The crystal's structure or ground state is in some doubt; see the notes after the results.", "values": {"is_altermagnet": false, "largest_spin_moment_within_a_sphere_μB": 1.29}, "structure": {"cell": {"a": 5.617, "c": 6.888}, "sites": [["Sr", "1a", 0, 0, 0], ["Sr", "2d", "1/3", "2/3", 0.3324], ["Sc", "1b", 0, 0, 0.5], ["Ru", "2d", "1/3", "2/3", 0.834], ["O", "3e", 0.5, 0, 0], ["O", "6i", 0.1714, 0.8286, 0.6735]], "relaxed_in": "r²SCAN", "starting_structure": "a calculated one from the Alexandria database"}, "ground_state": {"method": "r²SCAN", "program": "dft", "energy_above_hull_meV_per_atom": 9, "magnetic_order": "antiferromagnetic"}, "notes_on_the_results": {"notes": ["In the calculated order, spins are parallel out to 3.97 Å, and opposed in 1/3 of the Ru–Ru pairs at 5.62 Å and in 2/5 at 6.88 Å. The real crystal's pattern can be another.", "It isn't an altermagnet, since a translation takes one spin's atoms to the other's, which makes the two spins' bands the same at every k-point. None of the orders that were searched is one.", "The remaining notes are on the crystal's structure and ground state.", "The crystal lies 9 meV per atom above another structure of this formula, one built by analogy with a form of Sr₃CaRu₂O₉, in space group P2_1/c.", "The Ru ions lie on a symmetry axis and, by a rough count from the net moment, may have their d level partly filled, and no run started from a Jahn–Teller distortion that alternates from ion to ion. So r²SCAN could have missed a gap that needs such a distortion, or an order of the orbitals or charges.", "The ground state leaves out spin–orbit coupling, which is strong on Ru, and can change or remove the moments, and with them the order and any gap."]}}